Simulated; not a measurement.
{"formula": "Ba4Nb2TeO12", "space_group": "R3m", "property": "point defect", "of": {"defect": "O vacancy", "site": ["O", "9b", 0.1695, 0.8305, 0.5023]}, "method": {"name": "r²SCAN supercell at one k-point, searched from several starting structures in PBEsol, corrected for its size, and set against HSE06's band edges", "program": "VASP 6.6.1, with our DFT code for the band edges and the permittivity, and pydefect 0.10.1 for the correction", "known_error": "Seven anion vacancies' levels were 0.6 eV from measured ones on average; formation energies were 0.5 eV off for Schottky and Frenkel pairs, nearly all in halides, and a like calculation of neutral oxygen vacancies was 0.8 eV off."}, "notes": ["Charges from +2 to 0 were calculated, in a supercell of 57 atoms whose images lie 10.0 Å apart. There, at one mean-value k-point, away from Γ, VASP relaxed six defect structures with PBEsol, and then, with r²SCAN, the best at each charge that the defect held. A relaxation stops, often at its first step in the second functional, once it is predicted to gain under 4 meV more in the first or 8 meV in the second, and that gain is counted. One that runs out of steps may have up to 50 meV left. The size correction (after Kumagai and Oba) uses a static permittivity of 17 to 35 by axis. Of three sites it is on the one that is lowest at a charge of +2, by 0.97 and 0.97 eV in PBEsol. Its other charges were started only there, and on another site its levels may differ. Of the four sites that O has, only three were calculated.", "In such a compound of Nb, HSE06's gap may be too wide as well as too narrow, and the levels' depths err with it. The edges' error also passes into the formation energies of charged states, and of those with a shallow or localised carrier.", "The remaining notes are on the crystal's structure and ground state.", "In a wide-gap oxide of Ti, V, Nb, Ta, Mo or W, the gap in r²SCAN is typically 0 to 15% below the measured edge of absorption, by our tests."], "caution": "Some of these results are doubtful; see the notes after them.", "structure": {"cell": {"a": 5.793, "c": 28.393}, "sites": [["Ba", "3a", 0, 0, 0], ["Ba", "3a", 0, 0, 0.1478], ["Ba", "3a", 0, 0, 0.4228], ["Ba", "3a", 0, 0, 0.576], ["Nb", "3a", 0, 0, 0.2854], ["Nb", "3a", 0, 0, 0.8642], ["Te", "3a", 0, 0, 0.7063], ["O", "9b", 0.161, 0.839, 0.7402], ["O", "9b", 0.1695, 0.8305, 0.5023], ["O", "9b", 0.1711, 0.8289, 0.9172], ["O", "9b", 0.1721, 0.8279, 0.3299]], "relaxed_in": "r²SCAN", "starting_structure": "a guess, made by putting other elements into another crystal's structure, and relaxing or resizing it with learned potentials"}, "values": {"host_band_gap_eV": 4.43, "stable_charges": [2, 1, 0], "further_charges_may_be_stable": true, "transition_levels": [{"charges": "+2/+1", "above_valence_band_eV": null, "below_conduction_band_eV": null}, {"charges": "+1/0", "above_valence_band_eV": null, "below_conduction_band_eV": null}], "formation_energy_with_fermi_level_at_valence_band_top_eV": {"+2": -2.88, "+1": null, "0": null}, "formation_energy_with_fermi_level_in_mid_gap_eV": 1.55, "growth_for_these_energies": {"favours_the_defect": "most", "chemical_potentials_from_elements_at_0_K_eV": {"O": -1.32}, "in_equilibrium_with": ["solid Ba₃Te₂O₉ from the Materials Project", "solid Ba₃TeO₆ (structure by analogy)", "solid BaTeO₃ from the Materials Project"]}, "opposite_growth": {"chemical_potentials_from_elements_at_0_K_eV": {"O": -1.1}, "in_equilibrium_with": ["O₂ gas at 1000 K and 1 bar"], "adds_to_formation_energy_eV": 0.22}, "unpaired_electrons": {"+2": 0, "+1": 1}}, "ground_state": {"method": "r²SCAN", "program": "our DFT code", "energy_above_hull_meV_per_atom": 1, "magnetic_order": "none"}, "notes_on_the_results": {"notes": ["Aligned by the mean electrostatic potential, HSE06's valence-band top lies 0.80 eV below r²SCAN's, and its conduction-band bottom 0.33 eV above r²SCAN's, whose gap is 3.31 eV with the supercell's settings. These values leave out spin–orbit coupling, which narrows the ground state's gap by 0.02 eV. Unless it is said below, a deep level stays put while those edges move, so its depth changes by that edge's shift.", "It isn't known whether the defect can turn negative.", "At a charge of +2, its nearest Nb (at first 1.83 Å away) moves about 0.3 Å outwards. At a charge of +1 the defect has the localised electron. 62% of its orbital is on one Nb, with 7% on another Nb nearby. The first Nb's 5 bonds to O, of 1.84 to 2.17 Å, lengthen by between 0.00 and 0.11 Å.", "These energies put the crystal 1 meV per atom above its competing phases of other formulas, which is within the functional's error, so it is taken as level with them, which narrows the chemical potentials' range or fixes them.", "The following capture's numbers are only for information, and aren't settled, since the energy of one of its two charges isn't. At a charge of +1 the defect can capture a hole from the valence-band top, which frees 3.38 eV. The atoms then move, by 2.2 amu^½ Å in mass-weighted distance, and give 1.06 eV to phonons, so the emission peaks at 2.32 eV. Of that relaxation, 0.49 eV is the correction for the cell's size, mostly for the ions' polarisation beyond it. The motion and its forces are only those within the cell. By the forces that set off that motion, the phonons' mean energy is 67 meV, and so the Huang–Rhys factor is 16. That makes the band 0.63 eV wide at half its height in the cold, and 0.68 eV at 300 K. The two states' parabolas cross 1.3 eV up, which is the classical barrier to capture without light. Any error in HSE06's gap passes into these energies.", "An electron traps itself beside it by 1.05 eV, and in the perfect crystal by 1.24 eV, so the defect hardly binds it, and the energy and levels at a charge of +1 aren't counted.", "These numbers aren't settled, and are only for information. With the Fermi level at the valence-band top, the formation energy came out at 0.50 eV at a charge of +1 and 4.91 eV or less at 0. A bound isn't a run's energy, but that of the next charge with a weakly bound carrier added. A localised carrier's energy is from an orbital of the distorted cell without it, and moves with its band edge from r²SCAN to HSE06. Counted from the valence-band top, the runs put the level (+2/+1) at 3.38 eV.", "O₂ is taken as no richer than at 1000 K and 1 bar, and all else is at 0 K. With the Fermi level less than 1.44 eV above the valence-band top its energy is below zero, so it would form until it had pushed the Fermi level back."]}, "run_times": {"this_property": ["Our DFT code, r²SCAN single point (19 atoms, 32 k-points): 12 s on 4 vCPUs (AMD EPYC).", "Our DFT code, HSE06 single point with band energies (19 atoms, 25 k-points, bands at 3 k-points): 44 s on 16 vCPUs (AMD EPYC).", "Our DFT code, r²SCAN single point with band energies (19 atoms, 64 k-points, bands at 4 k-points): 14 s on 4 vCPUs (AMD EPYC).", "Our DFT code, r²SCAN DFPT Γ-point phonons, permittivity and Born charges with their ground state (19 atoms, 32 k-points, further k-points of its own for the field's response): 43 s on 16 vCPUs (AMD EPYC).", "pydefect, finite-size charge corrections, 10 runs: 2 to 5 s each on 4 vCPUs (AMD EPYC), summing to 28 s.", "Its runs, timed or not, include those on the perfect crystal, and any on an element, but not those behind its hull of competing phases."]}}